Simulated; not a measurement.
{"formula": "K2TiBr4F2", "space_group": "C2/m", "property": "refractive index and optical absorption", "method": {"name": "r²SCAN+rVV10 by independent particles, moved to HSE06's gap, without excitons, local fields, phonons or spin–orbit coupling", "program": "dft", "known_error": "In our tests on 54 crystals with direct gaps over 1.2 eV, it missed the refractive index measured below the gap by 3% on average, while Abbe numbers were about a quarter too high, and absorption near the edge was often only half the measured."}, "notes": ["The onsets share the error of HSE06's gap. We have no test on such crystals, and in our tests on other compounds of early transition metals HSE06 was usually wider than the measured gap, mostly an edge of absorption, by 0.4 to 1.0 eV.", "Coordinates of k are in the reciprocal axes of the conventional cell.", "The remaining notes are on the crystal's structure and ground state.", "The gap of a halide in r²SCAN+rVV10 is typically 25 to 35% too narrow, by our tests."], "values": {"refractive_index_at_long_wavelengths": 1.91, "electronic_permittivity": 3.64, "refractive_index_at_589_nm": 2.02, "refractive_index_at_589_nm_by_polarisation": {"at 51° from a": 1.79, "at 39° from c": 2.08, "along b": 2.18}, "birefringence_at_long_wavelengths": 0.269, "birefringence_at_589_nm": 0.397, "abbe_number": null, "onset_of_direct_absorption_at_1_per_μm_eV": 2.86, "onset_above_band_gap_eV": 0.41, "onset_of_direct_absorption_at_10_per_μm_eV": 3.05, "direct_absorption_at_589_nm_per_μm": 0, "efficiency_of_an_ideal_solar_cell_0.5_μm_thick_by_direct_absorption_percent": 5.9}, "structure": {"cell": {"a": 11.229, "b": 7.291, "c": 5.624, "beta": 101.8}, "sites": [["K", "4i", 0.3284, 0, 0.6699], ["Ti", "2a", 0, 0, 0], ["Br", "8j", 0.1009, 0.249, 0.7974], ["F", "4i", 0.1312, 0, 0.2562]], "relaxed_in": "r²SCAN+rVV10", "starting_structure": "a calculated one from the Alexandria database"}, "ground_state": {"method": "r²SCAN+rVV10", "program": "dft", "energy_above_hull_meV_per_atom": 40, "magnetic_order": "none"}, "notes_on_the_results": {"notes": ["Every transition is moved up by 0.93 eV, which makes the least direct gap 2.52 eV, as in HSE06. The band gap in HSE06 is 2.46 eV, and without phonons nothing is absorbed between the two.", "The transition across r²SCAN+rVV10's least direct gap, at the zone-boundary point k = (0, 0, 0.5), is forbidden or nearly so: its Kane energy 2|p|²/m is under 0.01 eV. No transition at that point up to 3.0 eV higher has a mean Kane energy of 1 eV.", "Direct absorption that is under 1 per μm, but can still matter in a thick piece, begins at the least direct gap of 2.52 eV.", "Some polarisation reaches 1 per μm at 2.82 eV, and at 3.58 eV all of them do, a spread of 0.77 eV. The first polarisation lies along b and the last at 51° from a, 90° apart.", "Up to 10 eV, the mean ε₂, smoothed by 0.1 eV, has 6 peaks, of which the lowest in energy and the most prominent are 3.0 at 3.7 eV, 2.9 at 5.0 eV, 2.8 at 6.2 eV and 3.7 at 7.3 eV.", "The mean index rises by 0.1342 from 656 to 486 nm, for an Abbe number of 7.6, which doesn't count, since the crystal absorbs at or near those wavelengths.", "Sunlight (AM1.5G) offers 6.8 mA/cm² above the band gap of 2.46 eV, of which a film 500 nm thick on a mirror, with no reflection at its front, absorbs 3.0 by direct transitions. With only the radiative loss of a perfect absorber with that gap, a film's efficiency would be 5.9%."]}, "run_times": {"this_property": ["HSE06 single point with band energies (9 atoms, 48 k-points, bands at 3 k-points): 19 s on 16 vCPUs (Intel Xeon).", "r²SCAN+rVV10 single point with independent-particle optics (9 atoms, 72 k-points, 83 bands, k·p interpolation between the k-points): 71 s on 4 vCPUs (Intel Xeon).", "r²SCAN+rVV10 single point with independent-particle optics (9 atoms, 72 k-points, 1 k-point for the optics, 22 empty bands): 33 s on 4 vCPUs (Intel Xeon).", "Together these used 12 vCPU-minutes."]}}